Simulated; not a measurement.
{"material": "Cd(0001) on RuSi(110) (caesium chloride structure)", "family": "metal films on silicides and a germanide", "design": {"metal": "Cd(0001)", "substrate": "RuSi(110)"}, "interface": "Cd(0001) on RuSi(110) (caesium chloride structure)", "metal_structure": "hcp", "model": "A clean film on a clean face, at 0 K. It is strained to a common cell with at least six of its atoms to a layer, and never to a smaller one or a multiple of that, even where the two lattices match, so it usually meets the face at many different sites. The work of adhesion is the work to part them, or twice the metal's surface energy if that is less. The contact angle follows from it by the Young–Dupré equation.", "method": "r²SCAN+rVV10 with PAW at 450 eV, in the DFT code. The learned potential PET-MAD searched for the face's reconstruction and the film's placing, and DFT relaxed the lowest that it found, with the ceramic's lower half held and the film's outer layers rigid. There is no dipole correction. Each material's crystal and surface energy, and an insulator's band edges, were calculated once beforehand, and aren't among this design's timed runs.", "check_against_measurements": {"summary": "No measurement of wetting was found for these crystals, so the values are unchecked. On insulating oxides and halides, the same method's changes were 0.73 J/m² off, against 0.84 for predicting none.", "properties": {}}, "work_of_adhesion_J_per_m2": 0.92, "work_to_part_J_per_m2": 1.52, "work_to_part_before_sides_relax_J_per_m2": 1.64, "work_to_part_by_PET_MAD_J_per_m2": 1.27, "given_back_as_sides_relax_J_per_m2": {"film": 0.02, "ceramic": 0.09}, "contact_angle_degrees": 0, "metal_surface_energy_J_per_m2": 0.46, "ceramic_surface_energy_mean_of_both_faces_J_per_m2": 2.08, "first_layer_above_highest_ceramic_atom_angstrom": 2.61, "first_layer_to_nearest_ceramic_atom": {"Cd–Si": {"least_angstrom": 2.78, "mean_angstrom": 3.02, "film_atoms": 11, "film_atoms_near_the_least": 8, "near_means_within_angstrom": 0.35}, "Cd–Ru": {"least_angstrom": 2.82, "mean_angstrom": 3.0, "film_atoms": 11, "film_atoms_near_the_least": 10, "near_means_within_angstrom": 0.35}}, "in_the_top_angstrom_of_a_cell_of_the_bare_face": "1 Si and 1 Ru", "area_angstrom2": 83.7, "film_principal_strains": [0.0311, -0.033], "angle_as_laid_between_film_shortest_in_plane_bond_and_face_shortest_repeat_degrees": 23.0, "k_mesh": [5, 2, 1], "crystals": ["RuSi is indexed in Pm-3m, with a = 2.908 Å, as DFT relaxed it. It started from the Materials Project's entry mp-381, which PET-MAD relaxed first."], "structure_relaxed_by_PET_MAD": {"cell_angstrom": [[-4.113, 2.908, 0.0], [-8.225, -14.541, 0.0], [0.0, 0.0, 28.243]], "elements": ["Si", "Si", "Si", "Si", "Si", "Si", "Si", "Ru", "Ru", "Ru", "Ru", "Ru", "Ru", "Ru", "Si", "Si", "Si", "Si", "Si", "Si", "Si", "Ru", "Ru", "Ru", "Ru", "Ru", "Ru", "Ru", "Si", "Si", "Si", "Si", "Si", "Si", "Si", "Ru", "Ru", "Ru", "Ru", "Ru", "Ru", "Ru", "Si", "Si", "Si", "Si", "Si", "Si", "Si", "Ru", "Ru", "Ru", "Ru", "Ru", "Ru", "Ru", "Cd", "Cd", "Cd", "Cd", "Cd", "Cd", "Cd", "Cd", "Cd", "Cd", "Cd", "Cd", "Cd", "Cd", "Cd", "Cd", "Cd", "Cd", "Cd", "Cd", "Cd", "Cd", "Cd", "Cd", "Cd", "Cd", "Cd", "Cd", "Cd", "Cd", "Cd", "Cd", "Cd", "Cd", "Cd", "Cd", "Cd", "Cd", "Cd", "Cd", "Cd", "Cd", "Cd", "Cd"], "positions_angstrom": [[-10.279, -10.175, 5.5], [-6.166, -10.175, 5.5], [-6.166, -4.359, 5.5], [-6.166, -7.267, 5.5], [-6.166, -1.45, 5.5], [-10.279, -13.083, 5.5], [-2.054, -1.45, 5.5], [-8.225, -11.634, 5.63], [-8.225, -8.726, 5.63], [-4.112, -5.818, 5.63], [-8.225, -5.818, 5.63], [-4.112, -2.909, 5.63], [-4.112, 2.907, 5.63], [-4.112, -0.001, 5.63], [-8.225, -10.178, 7.602], [-8.225, -7.27, 7.602], [-4.113, -4.362, 7.602], [-4.113, -7.27, 7.602], [-4.113, -1.454, 7.602], [-8.225, -13.086, 7.602], [-4.113, 1.454, 7.602], [-10.282, -11.632, 7.602], [-10.282, -8.724, 7.602], [-6.169, -5.816, 7.602], [-6.169, -8.724, 7.602], [-6.169, -2.908, 7.602], [-2.056, 0.0, 7.602], [-2.056, -2.908, 7.602], [-10.291, -10.182, 9.703], [-6.167, -10.169, 9.698], [-6.174, -4.343, 9.706], [-6.17, -7.283, 9.705], [-6.174, -1.47, 9.687], [-2.058, 1.45, 9.733], [-2.047, -1.444, 9.701], [-8.238, -11.622, 9.622], [-8.209, -8.723, 9.636], [-4.108, -5.813, 9.641], [-8.234, -5.81, 9.637], [-4.136, -2.904, 9.635], [-0.007, 0.004, 9.648], [-4.093, -0.006, 9.625], [-8.246, -10.212, 11.664], [-8.197, -7.275, 11.631], [-4.14, -4.335, 11.638], [-8.237, -4.361, 11.66], [-4.085, -1.438, 11.662], [-8.236, -12.999, 11.676], [-4.101, 1.375, 11.678], [-10.318, -11.624, 11.702], [-10.273, -8.721, 11.644], [-6.174, -5.81, 11.668], [-6.165, -8.732, 11.735], [-6.19, -2.894, 11.742], [-2.029, -0.012, 11.731], [-2.055, -2.917, 11.624], [-12.377, -11.58, 14.086], [-13.554, -8.928, 14.448], [-14.214, -13.905, 14.378], [-15.368, -11.309, 14.456], [-16.025, -16.387, 14.351], [-17.216, -13.712, 14.288], [-18.098, -18.736, 14.196], [-19.051, -16.107, 14.194], [-19.982, -21.068, 14.307], [-17.074, -21.371, 14.287], [-18.841, -23.754, 14.467], [-14.156, -12.375, 17.218], [-15.293, -9.722, 17.11], [-16.039, -14.751, 17.029], [-17.161, -12.117, 17.085], [-17.917, -17.109, 17.075], [-14.917, -17.389, 17.17], [-19.788, -19.456, 17.043], [-16.782, -19.719, 16.872], [-21.643, -21.857, 17.183], [-18.658, -22.094, 17.2], [-12.301, -9.999, 17.043], [-12.459, -11.61, 19.957], [-13.58, -8.966, 19.957], [-14.328, -13.989, 19.957], [-15.45, -11.345, 19.957], [-16.198, -16.368, 19.957], [-17.319, -13.725, 19.957], [-18.067, -18.748, 19.957], [-19.189, -16.104, 19.957], [-19.936, -21.127, 19.957], [-16.945, -21.392, 19.957], [-18.815, -23.771, 19.957], [-14.079, -12.315, 22.743], [-15.201, -9.671, 22.743], [-15.948, -14.694, 22.743], [-17.07, -12.05, 22.743], [-17.818, -17.073, 22.743], [-14.827, -17.338, 22.743], [-19.687, -19.453, 22.743], [-16.696, -19.717, 22.743], [-21.557, -21.832, 22.743], [-18.566, -22.096, 22.743], [-12.21, -9.935, 22.743]]}, "structure_relaxed_by_DFT": {"cell_angstrom": [[-4.113, 2.908, 0.0], [-8.225, -14.541, 0.0], [0.0, 0.0, 28.243]], "elements": ["Si", "Si", "Si", "Si", "Si", "Si", "Si", "Ru", "Ru", "Ru", "Ru", "Ru", "Ru", "Ru", "Si", "Si", "Si", "Si", "Si", "Si", "Si", "Ru", "Ru", "Ru", "Ru", "Ru", "Ru", "Ru", "Si", "Si", "Si", "Si", "Si", "Si", "Si", "Ru", "Ru", "Ru", "Ru", "Ru", "Ru", "Ru", "Si", "Si", "Si", "Si", "Si", "Si", "Si", "Ru", "Ru", "Ru", "Ru", "Ru", "Ru", "Ru", "Cd", "Cd", "Cd", "Cd", "Cd", "Cd", "Cd", "Cd", "Cd", "Cd", "Cd", "Cd", "Cd", "Cd", "Cd", "Cd", "Cd", "Cd", "Cd", "Cd", "Cd", "Cd", "Cd", "Cd", "Cd", "Cd", "Cd", "Cd", "Cd", "Cd", "Cd", "Cd", "Cd", "Cd", "Cd", "Cd", "Cd", "Cd", "Cd", "Cd", "Cd", "Cd", "Cd", "Cd"], "positions_angstrom": [[-10.279, -10.175, 5.5], [-6.166, -10.175, 5.5], [-6.166, -4.359, 5.5], [-6.166, -7.267, 5.5], [-6.166, -1.45, 5.5], [-10.279, -13.083, 5.5], [-2.054, -1.45, 5.5], [-8.225, -11.634, 5.63], [-8.225, -8.726, 5.63], [-4.112, -5.818, 5.63], [-8.225, -5.818, 5.63], [-4.112, -2.909, 5.63], [-4.112, 2.907, 5.63], [-4.112, -0.001, 5.63], [-8.225, -10.178, 7.602], [-8.225, -7.27, 7.602], [-4.113, -4.362, 7.602], [-4.113, -7.27, 7.602], [-4.113, -1.454, 7.602], [-8.225, -13.086, 7.602], [-4.113, 1.454, 7.602], [-10.282, -11.632, 7.602], [-10.282, -8.724, 7.602], [-6.169, -5.816, 7.602], [-6.169, -8.724, 7.602], [-6.169, -2.908, 7.602], [-2.056, 0.0, 7.602], [-2.056, -2.908, 7.602], [-10.29, -10.178, 9.67], [-6.168, -10.164, 9.673], [-6.175, -4.348, 9.682], [-6.167, -7.273, 9.683], [-6.17, -1.466, 9.661], [-2.052, 1.453, 9.695], [-2.042, -1.444, 9.667], [-8.243, -11.626, 9.618], [-8.208, -8.72, 9.629], [-4.106, -5.814, 9.638], [-8.234, -5.808, 9.637], [-4.137, -2.906, 9.627], [-0.006, -0.001, 9.633], [-4.077, -0.008, 9.621], [-8.248, -10.207, 11.674], [-8.199, -7.267, 11.648], [-4.135, -4.336, 11.649], [-8.233, -4.359, 11.685], [-4.084, -1.44, 11.676], [-8.231, -13.012, 11.686], [-4.1, 1.391, 11.675], [-10.315, -11.623, 11.673], [-10.278, -8.722, 11.631], [-6.165, -5.806, 11.664], [-6.174, -8.736, 11.711], [-6.178, -2.884, 11.717], [-2.021, -0.005, 11.708], [-2.051, -2.907, 11.611], [-12.384, -11.584, 14.171], [-13.529, -8.935, 14.38], [-14.222, -13.93, 14.36], [-15.365, -11.319, 14.409], [-16.045, -16.387, 14.386], [-17.233, -13.737, 14.298], [-18.077, -18.726, 14.227], [-19.06, -16.093, 14.238], [-19.937, -21.05, 14.325], [-17.012, -21.338, 14.329], [-18.812, -23.763, 14.428], [-14.105, -12.329, 17.057], [-15.245, -9.683, 16.999], [-15.981, -14.717, 17.005], [-17.114, -12.077, 17.002], [-17.881, -17.084, 16.98], [-14.856, -17.365, 17.04], [-19.741, -19.437, 16.986], [-16.752, -19.695, 16.908], [-21.604, -21.827, 17.043], [-18.621, -22.084, 17.056], [-12.268, -9.962, 16.958], [-12.463, -11.601, 19.724], [-13.585, -8.957, 19.724], [-14.333, -13.98, 19.724], [-15.454, -11.336, 19.724], [-16.202, -16.36, 19.724], [-17.324, -13.716, 19.724], [-18.071, -18.739, 19.724], [-19.193, -16.095, 19.724], [-19.941, -21.118, 19.724], [-16.95, -21.383, 19.724], [-18.819, -23.762, 19.724], [-14.083, -12.306, 22.51], [-15.205, -9.662, 22.51], [-15.953, -14.685, 22.51], [-17.074, -12.041, 22.51], [-17.822, -17.065, 22.51], [-14.831, -17.329, 22.51], [-19.692, -19.444, 22.51], [-16.7, -19.708, 22.51], [-21.561, -21.823, 22.51], [-18.57, -22.088, 22.51], [-12.214, -9.926, 22.51]]}, "work_of_adhesion_is_capped": "The calculated work to part is larger than the metal's own work of cohesion, so the work of adhesion is the latter. The work to part is the interface's, and a margin of under about 0.1 J/m² doesn't settle which would break first.", "run_times": ["search of a film's placings with PET-MAD (100 atoms): 37 s on 16 vCPUs (AMD EPYC).", "r²SCAN+rVV10 relaxation of a slab, 5 runs (44 to 100 atoms): 56 to 317 s each on 16 vCPUs (AMD EPYC, Intel Xeon)."]}